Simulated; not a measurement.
{"formula": "Sr2CoWO6", "space_group": "P2_1/c", "property": "electronic permittivity and Born charges", "method": {"name": "HSE06 perturbation theory, with the ions held, on the structure from r²SCAN+U (U = 2.3 eV on Co and 3 eV on W), in its magnetic order", "program": "dft", "known_error": "In our tests of HSE06 on 15 magnetic insulators, beside four in which it gave no value or didn't finish, the electronic permittivity was typically 6% from the measured one, and no crystal's mean error was much over 10%, except in two compounds of Eu, whose values were 20 and 51% too high."}, "notes": ["The indices and the reflectance, at normal incidence, hold well below the gap and above the vibrations, and the polarisability is by Clausius and Mossotti's relation. A single permittivity is a mean over directions, and the single index and the reflectance follow from the mean electronic permittivity. The principal indices are listed lowest first, and the birefringence is their spread.", "Tensors have x along a and y in the plane of a and b, and a Born tensor is that of the atom at its site's listed position, with a row for each direction of the field. An element's sites are numbered in the structure's order.", "The structure's stability wasn't tested in HSE06.", "The values leave out spin–orbit coupling.", "The remaining notes are on the crystal's structure and ground state.", "In our tests on oxides, the gap in r²SCAN with a U missed measured ones by 0.5 eV on average, and was about as often too wide as too narrow.", "r²SCAN+U can choose the wrong magnetic order, or give one to a crystal that really has none."], "values": {"electronic_permittivity": 4.36, "refractive_index": 2.09, "principal_refractive_indices": [2.086, 2.087, 2.09], "birefringence": 0.004, "reflectance_below_the_gap": 0.124, "electronic_polarisability_Å3_per_formula_unit": 15.8, "electronic_permittivity_tensor": [[4.36, 0, 0.01], [0, 4.36, 0], [0.01, 0, 4.36]], "born_charges_e": [{"site": "Sr", "mean": 2.57, "tensor": [[2.61, -0.09, -0.07], [-0.11, 2.55, 0.02], [0.06, 0.06, 2.55]]}, {"site": "Co", "mean": 2.69, "tensor": [[2.65, -0.13, 0.18], [0.07, 2.72, -0.06], [-0.13, -0.04, 2.71]]}, {"site": "W", "mean": 7.48, "tensor": [[7.5, -0.11, -0.11], [0.01, 7.45, -0.05], [0.09, -0.01, 7.48]]}, {"site": "O1", "mean": -2.55, "tensor": [[-1.78, 0, -0.34], [-0.04, -1.71, 0.07], [-0.42, 0.05, -4.17]]}, {"site": "O2", "mean": -2.55, "tensor": [[-3.18, 1.18, 0.22], [1.24, -2.74, -0.17], [0.21, -0.1, -1.73]]}, {"site": "O3", "mean": -2.55, "tensor": [[-2.73, -1.2, 0.16], [-1.23, -3.19, 0.26], [0.17, 0.23, -1.75]]}]}, "structure": {"cell": {"a": 5.621, "b": 5.612, "c": 9.708, "beta": 125.27}, "sites": [["Sr", "4e", 0.253, 0.0199, 0.7499], ["Co", "2a", 0, 0, 0], ["W", "2d", 0.5, 0, 0.5], ["O", "4e", 0.208, 0.0077, 0.2609], ["O", "4e", 0.2645, 0.7162, 0.0266], ["O", "4e", 0.3146, 0.2363, 0.0284]], "relaxed_in": "r²SCAN+U (U = 2.3 eV on Co and 3 eV on W)", "starting_structure": "a measured one from the Crystallography Open Database"}, "ground_state": {"method": "r²SCAN+U", "program": "dft", "energy_above_hull_meV_per_atom": 0, "magnetic_order": "antiferromagnetic"}, "run_times": {"this_property": ["HSE06 single point (40 atoms, 12 k-points, spin-polarised): 14 min on 16 vCPUs (AMD EPYC).", "HSE06 DFPT permittivity and Born charges with their ground state (40 atoms, 12 k-points, spin-polarised): 44 min on 32 vCPUs (AMD EPYC).", "Together these used 27 vCPU-hours."]}}